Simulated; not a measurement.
{"formula": "Y5NiAg4", "space_group": "P4/mmm", "property": "electric field gradients and quadrupole couplings", "method": {"name": "r²SCAN", "program": "our DFT code", "known_error": "In our tests on 74 crystals, 83 quadrupole couplings of various elements lay typically 10% from the measured ones, and within 25% four times in five, though small ones can be far off."}, "notes": ["The gradients are for atoms at rest. Vzz is the tensor's principal value of largest size. A coupling is the size of eQVzz/h, for the isotope's tabulated quadrupole moment Q (Stone, IAEA, INDC(NDS)-0833, 2021). A site's number counts its element's sites in the structure's order.", "The gradient at Ni is less sure than the known error says. In our repeats of gradients over 0.3 × 10²¹ V/m² that passed our other checks, our DFT code's and VASP's sizes differed by over a quarter at 17 of 48 sites of Ni and 12 of 44 of Ir, against 4% of all others."], "caution": "Some of these results are doubtful; see the notes after them.", "structure": {"cell": {"a": 3.543, "c": 18.217}, "sites": [["Y", "1a", 0, 0, 0], ["Y", "2g", 0, 0, 0.2048], ["Y", "2g", 0, 0, 0.4112], ["Ni", "1d", 0.5, 0.5, 0.5], ["Ag", "2h", 0.5, 0.5, 0.1021], ["Ag", "2h", 0.5, 0.5, 0.307]], "relaxed_in": "r²SCAN", "starting_structure": "a calculated one from the Alexandria database"}, "values": {"sites": {"Y1": {"Vzz_1e21_V_per_m2": -0.64, "asymmetry": 0.0}, "Y2": {"Vzz_1e21_V_per_m2": -1.37, "asymmetry": 0.0}, "Y3": {"Vzz_1e21_V_per_m2": 1.37, "asymmetry": 0.0}, "Ni": {"Vzz_1e21_V_per_m2": 0.41, "asymmetry": 0.0, "Vzz_axis": "along c", "isotope": "61Ni", "quadrupole_coupling_size_MHz": 1.62, "highest_NQR_line_MHz": 0.809}, "Ag1": {"Vzz_1e21_V_per_m2": -0.22, "asymmetry": 0.0}, "Ag2": {"Vzz_1e21_V_per_m2": -0.63, "asymmetry": 0.0}}}, "ground_state": {"method": "r²SCAN", "program": "our DFT code", "energy_above_hull_meV_per_atom": 21, "magnetic_order": "none"}, "notes_on_the_results": {"notes": ["At Ni, a coarser mesh of k-points changes the gradient by 11%.", "By Löwdin's projections, Ni's d orbitals hold 8.89 electrons, and dxy + dx²−y² − (dxz + dyz)/2 − dz² is 0.00, with z along the axis of Vzz. These counts move charge from anions to cations, so they compare only between sites with like neighbours, and to about 0.03 electron. A positive imbalance makes Vzz more positive, but uneven p orbitals, which aren't counted, often outweigh it.", "At Y1, Y2, Y3, Ag1 and Ag2, a coarser mesh of k-points may change the gradient by up to a quarter, or by 0.04 × 10²¹ V/m² where it is small."]}, "run_times": {"this_property": ["Our DFT code, r²SCAN single point with electric field gradients, 2 runs (10 atoms): 14 s (900 k-points) and 25 s (1,734 k-points) on 16 vCPUs (AMD EPYC).", "Our DFT code, r²SCAN single point (10 atoms, 392 k-points): 42 s on 4 vCPUs (AMD EPYC).", "Together these used 13 vCPU-minutes."]}}